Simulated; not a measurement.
{"material": "amorphous SiO₂/largely crystalline HfO₂ with an oxide layer of 50% Mg and 50% Sc", "family": "dipole layers between amorphous silica and largely crystalline hafnia", "design": {"dopant": "Sc", "codopant": "Mg", "share": 50}, "added_cations_1e14_per_cm2": {"Mg": 3.63, "Sc": 3.63}, "method": "Learned potentials made this structure. NEP89 quenched the two films, and PET-MAD relaxed them, and then, with every mass set to 25 u, melted the middle of the stack at 5000 K, held it at 3200 K for 4.5 ps, cooled it to 1400 K in 9 ps and then to 100 K, and relaxed it. r²SCAN at 500 eV (PAW, Γ point, dipole correction) then relaxed it for up to 12 steps, towards 0.12 eV/Å. Atoms tagged 0 stayed where the potentials put them, and those tagged 2 moved as one body. The undoped stacks' and crystalline oxides' values were calculated beforehand in the DFT code, with the same PAW files. A threshold shift is the vacuum step of a blank, which is the same stack with a layer of HfO₂, less this stack's.", "check_against_measurements": "This method missed its check: for six elements, differences between mean shifts were 0.32 V off, where 0.25 was allowed and predicting no change gives 0.44. That supports a large change's direction, and not its size. The other quantities are unchecked. Measured with Sc alone, in other stacks: −0.05 V for a whole film of its oxide, with fixed charge taken out (Adachi et al., ECS Transactions 11(4), 157, 2007).", "limits": "There is no silicon channel, gate metal or fixed charge, and the layer was put at the interface by hand. The potentials have no explicit long-range electrostatics. PET-MAD's energies favour large dipoles more than r²SCAN's do, so it probably exaggerates differences between layers. The slab's free faces can set its gap. The melt's height is fixed by an assumed volume for each oxide, which the added thickness mostly repeats.", "note": "This is one small glass. Its step scatters from glass to glass by 0.6 to 1.2 V, depending on the layer, so only the mean of many is a prediction. A state's shares are as the DFT code divides it among the atoms, and another division would give other shares.", "zero_of_the_shifts": "The blank only adds HfO₂ to HfO₂, which should shift nothing, yet its vacuum step lies 0.26 ± 0.05 V from that of the stack with no layer, for an unknown cause. So the zero of these shifts is unsure by about that much, and those from the blank were mostly more negative than the measured ones.", "threshold_shift_of_all_cells_V": {"mean": -0.277, "standard_error": 0.072, "cells": 128, "mean_from_the_stack_with_no_layer": -0.012}, "r2SCAN": {"vacuum_step_hafnia_less_silica_eV": 0.177, "slab_gap_eV": 3.529, "highest_filled_state_shares": {"O": 0.95, "Si": 0.01, "Hf": 0.03, "Sc": 0.01, "Mg": 0.0}, "lowest_empty_state_shares": {"O": 0.69, "Si": 0.31, "Hf": 0.0, "Sc": 0.0, "Mg": 0.0}, "threshold_shift_V": -2.038, "largest_force_left_eV_per_angstrom": 0.034, "dopants": {"Mg": {"effective_coordination_number": 4.08, "oxygen_bond_angstrom": 1.998, "share_of_its_oxygens_on_Si": 0.62, "share_of_its_oxygens_on_Hf": 0.54}, "Sc": {"effective_coordination_number": 5.17, "oxygen_bond_angstrom": 2.084, "share_of_its_oxygens_on_Si": 0.42, "share_of_its_oxygens_on_Hf": 0.63}}, "Si_O_Si_bridges": 38, "oxygens_on_one_Si": 19, "O_O_bonds": 0}, "structure_from_the_learned_potentials": {"cell_angstrom": [10.5, 10.5, 28.0], "elements": "O O O O Si O Si O O O O O Si O O Si Si Si O Si Si O O O Si O Si O O Si O O O Si O O O O O Si Si O O Si O O O O O Si Si O O O O O O Si Si O Si O O O Si Si O O Si O O Si O Hf Hf O O O O O O O O O O O O Hf O O Hf Hf O O O Hf Hf O O Hf O Hf Hf O Hf Hf Hf Hf O O Hf O Hf O O O O O O O O O O Hf O O O O Hf Hf Hf Hf O O O O Hf O Hf O O Hf O O Sc Mg Mg O O Sc Mg O O O O Mg O Sc O O Sc O", "tags": "010011110010000101000110111100010010000011101100100010111111000110101101212112222211122112221222111211121121112222121111211121222112122222212111111111111111111111", "positions_angstrom": [[7.958, 3.794, 7.462], [6.412, 8.736, 9.787], [5.118, 6.359, 5.162], [9.864, 5.05, 5.911], [2.829, 9.742, 9.382], [0.538, 2.864, 9.346], [2.493, 3.654, 11.198], [8.0, 9.834, 11.667], [9.252, 0.925, 7.613], [0.346, 1.408, 5.48], [3.844, 3.554, 12.064], [6.62, 9.999, 7.476], [1.799, 3.466, 8.424], [5.679, 4.941, 7.251], [5.818, 0.955, 5.303], [0.775, 5.814, 14.964], [1.825, 1.175, 6.158], [6.667, 8.96, 11.429], [1.164, 7.209, 6.369], [4.845, 2.131, 5.854], [5.746, 4.946, 5.618], [6.563, 3.928, 9.517], [7.971, 1.846, 12.252], [1.703, 10.051, 6.164], [0.863, 1.59, 10.315], [3.606, 2.264, 14.454], [7.356, 5.086, 10.424], [6.374, 5.162, 11.733], [5.318, 7.782, 7.492], [0.31, 5.913, 6.943], [3.46, 8.271, 5.817], [1.675, 4.986, 11.653], [8.858, 8.914, 8.642], [5.643, 9.071, 8.425], [2.976, 9.006, 10.799], [2.117, 8.838, 8.242], [7.311, 4.863, 5.153], [4.976, 3.59, 5.102], [1.847, 2.175, 7.446], [2.095, 8.552, 6.644], [9.111, 7.287, 9.263], [10.27, 6.191, 16.33], [7.726, 0.804, 9.65], [9.296, 1.217, 5.984], [1.13, 4.27, 15.251], [2.924, 3.722, 9.567], [4.357, 10.012, 8.743], [9.771, 6.56, 7.968], [8.727, 4.584, 11.19], [6.4, 3.652, 7.935], [5.002, 7.804, 5.892], [8.697, 2.614, 5.408], [10.002, 7.269, 10.551], [8.28, 0.032, 5.434], [10.03, 0.825, 10.793], [0.434, 9.587, 16.412], [4.088, 7.334, 12.429], [8.338, 10.404, 8.484], [8.444, 0.806, 11.171], [10.13, 6.085, 13.775], [6.719, 10.214, 5.839], [3.318, 1.574, 5.58], [5.481, 2.404, 7.364], [1.669, 2.283, 11.535], [9.31, 9.737, 16.227], [8.514, 4.124, 5.966], [1.892, 0.537, 9.6], [6.064, 8.851, 5.214], [4.407, 3.376, 13.605], [7.712, 6.411, 9.519], [1.253, 4.799, 7.675], [3.851, 8.932, 12.18], [6.274, 2.428, 21.075], [7.528, 9.639, 19.036], [7.739, 2.426, 22.467], [7.81, 6.072, 16.998], [1.108, 2.325, 17.832], [1.021, 5.929, 21.078], [1.022, 9.433, 21.074], [1.024, 2.432, 21.084], [8.997, 9.442, 20.877], [3.785, 7.682, 22.833], [7.684, 1.162, 18.751], [3.206, 9.73, 13.415], [2.224, 5.858, 17.041], [6.592, 4.174, 22.897], [3.748, 9.443, 20.878], [4.116, 9.435, 18.502], [5.339, 7.436, 14.987], [3.784, 4.18, 22.844], [5.161, 7.677, 21.368], [7.744, 5.926, 22.466], [4.931, 7.509, 19.306], [1.347, 7.681, 22.886], [9.0, 2.43, 20.885], [5.155, 0.679, 21.367], [7.842, 4.059, 16.207], [8.355, 8.662, 15.399], [6.93, 7.683, 12.337], [10.406, 0.682, 21.369], [2.454, 0.182, 18.784], [6.277, 5.894, 18.596], [3.887, 0.331, 14.913], [6.597, 7.677, 22.893], [3.23, 6.125, 18.708], [5.805, 6.42, 13.375], [7.744, 9.43, 22.463], [2.789, 2.227, 18.904], [10.358, 0.566, 19.304], [2.503, 8.104, 18.578], [2.494, 5.929, 22.463], [6.271, 9.428, 21.078], [2.492, 2.43, 22.472], [9.031, 4.181, 22.84], [5.154, 4.248, 19.331], [1.34, 0.679, 22.896], [5.958, 2.952, 13.599], [3.783, 9.764, 16.553], [9.514, 3.442, 16.951], [7.401, 4.076, 18.395], [9.031, 0.678, 22.842], [10.186, 4.497, 19.122], [2.376, 4.256, 18.962], [9.264, 6.275, 18.618], [6.588, 0.679, 22.892], [10.49, 7.683, 19.217], [3.782, 0.682, 22.84], [1.343, 4.183, 22.898], [10.409, 7.682, 21.365], [6.018, 2.446, 18.393], [0.835, 9.462, 18.399], [10.408, 4.178, 21.372], [5.148, 0.65, 19.316], [8.998, 5.932, 20.881], [9.036, 7.683, 22.834], [3.751, 5.927, 20.881], [2.493, 9.434, 22.462], [3.749, 2.434, 20.886], [5.156, 4.175, 21.372], [8.455, 3.136, 14.534], [6.272, 5.925, 21.081], [0.962, 4.218, 17.277], [4.172, 2.34, 17.594], [7.341, 5.446, 14.394], [7.683, 3.798, 12.858], [3.711, 6.318, 15.679], [10.284, 5.758, 11.725], [6.14, 9.27, 17.728], [5.282, 9.668, 11.877], [7.308, 1.48, 14.665], [6.233, 8.936, 15.807], [9.013, 9.328, 17.808], [7.648, 7.363, 19.204], [4.776, 5.941, 17.332], [6.608, 2.51, 16.426], [2.816, 5.952, 12.899], [8.749, 0.637, 15.742], [9.454, 2.304, 18.667], [2.067, 6.666, 14.514], [5.807, 0.084, 14.786], [8.694, 6.766, 15.114], [4.27, 4.989, 14.064]]}, "structure_after_r2SCAN": {"cell_angstrom": [10.5, 10.5, 28.0], "elements": "O O O O Si O Si O O O O O Si O O Si Si Si O Si Si O O O Si O Si O O Si O O O Si O O O O O Si Si O O Si O O O O O Si Si O O O O O O Si Si O Si O O O Si Si O O Si O O Si O Hf Hf O O O O O O O O O O O O Hf O O Hf Hf O O O Hf Hf O O Hf O Hf Hf O Hf Hf Hf Hf O O Hf O Hf O O O O O O O O O O Hf O O O O Hf Hf Hf Hf O O O O Hf O Hf O O Hf O O Sc Mg Mg O O Sc Mg O O O O Mg O Sc O O Sc O", "tags": "010011110010000101000110111100010010000011101100100010111111000110101101212112222211122112221222111211121121112222121111211121222112122222212111111111111111111111", "positions_angstrom": [[7.958, 3.794, 7.462], [6.442, 8.747, 9.763], [5.118, 6.359, 5.162], [9.864, 5.05, 5.911], [2.829, 9.752, 9.371], [0.541, 2.868, 9.342], [2.503, 3.674, 11.158], [8.022, 9.854, 11.638], [9.252, 0.925, 7.613], [0.346, 1.408, 5.48], [3.862, 3.634, 12.002], [6.62, 9.999, 7.476], [1.799, 3.466, 8.424], [5.679, 4.941, 7.251], [5.818, 0.955, 5.303], [0.787, 5.931, 14.826], [1.825, 1.175, 6.158], [6.693, 8.975, 11.407], [1.164, 7.209, 6.369], [4.845, 2.131, 5.854], [5.746, 4.946, 5.618], [6.56, 3.923, 9.505], [7.976, 1.88, 12.203], [1.703, 10.051, 6.164], [0.879, 1.593, 10.308], [3.601, 2.336, 14.354], [7.35, 5.117, 10.364], [6.361, 5.212, 11.649], [5.318, 7.782, 7.492], [0.31, 5.913, 6.943], [3.46, 8.271, 5.817], [1.666, 5.004, 11.559], [8.858, 8.914, 8.642], [5.643, 9.071, 8.425], [2.961, 9.016, 10.777], [2.117, 8.838, 8.242], [7.311, 4.863, 5.153], [4.976, 3.59, 5.102], [1.847, 2.175, 7.446], [2.095, 8.552, 6.644], [9.1, 7.298, 9.246], [10.28, 6.314, 16.162], [7.729, 0.824, 9.633], [9.296, 1.217, 5.984], [1.162, 4.386, 15.075], [2.944, 3.716, 9.532], [4.357, 10.012, 8.743], [9.771, 6.56, 7.968], [8.732, 4.627, 11.1], [6.4, 3.652, 7.935], [5.002, 7.804, 5.892], [8.697, 2.614, 5.408], [9.992, 7.306, 10.526], [8.28, 0.032, 5.434], [10.045, 0.827, 10.774], [0.49, 9.672, 16.236], [4.117, 7.339, 12.314], [8.346, 10.403, 8.492], [8.458, 0.825, 11.15], [10.136, 6.165, 13.641], [6.719, 10.214, 5.839], [3.318, 1.574, 5.58], [5.481, 2.404, 7.364], [1.704, 2.292, 11.509], [9.368, 9.833, 16.071], [8.514, 4.124, 5.966], [1.903, 0.556, 9.564], [6.064, 8.851, 5.214], [4.425, 3.449, 13.546], [7.691, 6.434, 9.448], [1.253, 4.799, 7.675], [3.871, 8.94, 12.132], [6.316, 2.521, 20.88], [7.576, 9.725, 18.866], [7.78, 2.518, 22.273], [7.828, 6.198, 16.826], [1.15, 2.394, 17.63], [1.062, 6.021, 20.884], [1.063, 9.526, 20.88], [1.065, 2.524, 20.89], [9.038, 9.534, 20.683], [3.826, 7.775, 22.639], [7.718, 1.261, 18.566], [3.221, 9.743, 13.351], [2.216, 5.979, 16.885], [6.633, 4.266, 22.702], [3.79, 9.535, 20.684], [4.158, 9.519, 18.352], [5.358, 7.552, 14.846], [3.825, 4.273, 22.65], [5.202, 7.769, 21.174], [7.785, 6.018, 22.272], [4.966, 7.599, 19.119], [1.388, 7.774, 22.692], [9.041, 2.522, 20.691], [5.196, 0.771, 21.172], [7.885, 4.166, 16.064], [8.404, 8.782, 15.219], [6.984, 7.693, 12.29], [10.447, 0.774, 21.175], [2.493, 0.266, 18.623], [6.298, 6.026, 18.399], [3.907, 0.401, 14.8], [6.638, 7.769, 22.698], [3.249, 6.204, 18.541], [5.808, 6.447, 13.307], [7.785, 9.523, 22.269], [2.818, 2.304, 18.725], [10.399, 0.655, 19.112], [2.538, 8.192, 18.415], [2.535, 6.021, 22.269], [6.312, 9.52, 20.884], [2.533, 2.522, 22.278], [9.072, 4.273, 22.646], [5.184, 4.367, 19.133], [1.381, 0.771, 22.702], [5.974, 3.035, 13.518], [3.784, 9.835, 16.413], [9.559, 3.561, 16.79], [7.438, 4.199, 18.22], [9.072, 0.77, 22.648], [10.238, 4.574, 18.956], [2.41, 4.334, 18.774], [9.283, 6.349, 18.465], [6.63, 0.771, 22.698], [10.522, 7.748, 19.028], [3.823, 0.774, 22.646], [1.384, 4.275, 22.704], [10.45, 7.774, 21.171], [6.055, 2.549, 18.228], [0.886, 9.538, 18.232], [10.449, 4.271, 21.178], [5.191, 0.744, 19.125], [9.04, 6.024, 20.687], [9.077, 7.775, 22.64], [3.792, 6.019, 20.686], [2.534, 9.526, 22.268], [3.79, 2.526, 20.692], [5.197, 4.268, 21.178], [8.502, 3.207, 14.411], [6.314, 6.017, 20.887], [0.998, 4.289, 17.11], [4.211, 2.428, 17.421], [7.364, 5.498, 14.281], [7.7, 3.857, 12.773], [3.683, 6.507, 15.556], [10.293, 5.788, 11.662], [6.184, 9.351, 17.564], [5.301, 9.678, 11.825], [7.345, 1.552, 14.567], [6.295, 9.037, 15.648], [9.058, 9.408, 17.636], [7.681, 7.469, 19.042], [4.783, 6.068, 17.15], [6.658, 2.612, 16.278], [2.827, 5.97, 12.794], [8.797, 0.748, 15.644], [9.492, 2.373, 18.489], [2.068, 6.789, 14.351], [5.824, 0.176, 14.648], [8.702, 6.877, 14.956], [4.276, 5.056, 13.999]]}, "run_times": ["melt and quench of 2 cells with the learned potential PET-MAD, 64 runs (162 atoms): 2,001 to 4,975 s each on 4 vCPUs (AMD EPYC, Intel Xeon).", "r²SCAN relaxation, 128 runs (162 atoms): 108 to 693 s each on 16 vCPUs (AMD EPYC, Intel Xeon).", "HSE06 single point, 4 runs (162 atoms): 415 to 692 s each on 16 vCPUs (AMD EPYC)."]}